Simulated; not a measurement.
{"formula": "FeIr4CuGa2", "space_group": "P4/mmm", "property": "magnetocrystalline anisotropy and orbital moments", "method": {"name": "r²SCAN with spin–orbit coupling, in the projected form, by second variation, summed by tetrahedra", "program": "dft", "known_error": "On 20 ferromagnetic metals in our tests, given their measured structures and orders, it had the measured easy direction for 16 and the anisotropy constant within a factor of two for 10, but another order can reverse its sign. r²SCAN has no unique form for spins that can tilt. On 60 random magnets with small cells, in the DFT code but with smearing, older PAW data and coarser k-meshes, the spin–orbit part in its multicollinear form, which we trust less, differed from the projected form's by a median of 21%, and had the other sign for 6. In the projected form, second variation came within 10% of self-consistent runs for 56 of the 58 of those that had both."}, "notes": ["With so heavy an element, second variation can be a third off a self-consistent result.", "The anisotropy is for 0 K, and includes the dipolar energy. We haven't tested the orbital moments against measurements.", "The remaining notes are on the crystal's structure and ground state.", "r²SCAN puts the magnetic metals Cr, Fe and Co too low in energy beside many of their compounds, so one that has been made can seem unstable, most of all where that element is among its competing phases.", "r²SCAN can give a metal moments that are too large, or that the real one lacks, and can choose the wrong order."], "values": {"anisotropy_constant_MJ_per_m3": -5.91, "anisotropy_energy_meV_per_magnetic_atom": -4.0, "easy_plane_at_right_angles_to": "c", "direction_is_clear_of_the_k_point_error": true, "field_that_turns_it_out_of_the_plane_T": 31, "spin_magnetisation_T": 0.48, "orbital_moments_μB": {"spins along c": {"Fe": 0.087, "Ir": 0.034, "Cu": -0.009}, "spins along a": {"Fe": 0.067, "Ir": 0.043, "Cu": -0.011}}}, "structure": {"cell": {"a": 4.24, "c": 5.994}, "sites": [["Fe", "1a", 0, 0, 0], ["Ir", "4i", 0, 0.5, 0.2495], ["Cu", "1d", 0.5, 0.5, 0.5], ["Ga", "1b", 0, 0, 0.5], ["Ga", "1c", 0.5, 0.5, 0]], "relaxed_in": "r²SCAN", "starting_structure": "a calculated one from the Open Quantum Materials Database"}, "ground_state": {"method": "r²SCAN", "program": "dft", "energy_above_hull_meV_per_atom": 13, "magnetic_order": "ferromagnetic"}, "notes_on_the_results": {"notes": ["Spin–orbit coupling is added to the collinear state by second variation. In r²SCAN the spin moments within atomic spheres are Fe 3.41, Ir 0.26 μB.", "The spins lie in the plane at right angles to c. Along c they cost 3.97 meV per magnetic atom more, so K = −5.91 MJ/m³, to within about 0.16 from the k-points and how they are summed.", "In meV per magnetic atom, the energy along a less that along c is made of −3.74 from spin–orbit coupling in second variation with smearing, −0.22 from removing the smearing and −0.01 from the dipolar fields between the atoms (without a sample's shape). Half the change in each element's spin–orbit energy is Fe +0.40, Ir −2.46, Cu −0.01, Ga +0.05. That splits what two elements cause together equally between them, and would add up to the first part if second order were exact. Here the shares add up to −2.02, which is far from it, so they are at best a rough guide to which element causes the anisotropy.", "Orbital moments are means over a site's atoms, projected on orthogonalised (Löwdin) atomic orbitals, in second variation, and positive where parallel to the atom's spin.", "As a magnet it has no easy axis, and so no magnetic hardness.", "The dipolar part is summed over the spin density of the run without spin–orbit coupling. It leaves out each atom's field on itself, taking an atom to be all the points that lie nearest to it.", "In its projected form, r²SCAN sees the spin density only along the direction that is being tested, so a tilt of the spins away from that direction has no exchange field.", "The finest k-mesh has 15,309 points. The directions' energies are summed on it by tetrahedra, which have no smearing but converge more slowly with the k-mesh. The density, the spin and orbital moments and the elements' shares have a Gaussian smearing of 0.1 eV. The PAW data and the cutoff, of 627 eV, are the defaults of the DFT code."]}, "run_times": {"this_property": ["r²SCAN single point (8 atoms, 567 k-points, spin-polarised): 26 s on 4 vCPUs (Intel Xeon).", "NumPy and SciPy, dipolar sum over the spin density: 4 s on 4 vCPUs (Intel Xeon).", "r²SCAN single point with force-theorem magnetic anisotropy, continued from the converged state, 2 runs (8 atoms, 567 k-points, spin-polarised): 3.5 min (4,536-point k-mesh for the non-self-consistent bands) and 7.2 min (15,309-point k-mesh for the non-self-consistent bands) on 4 vCPUs (Intel Xeon).", "Together these used 45 vCPU-minutes."]}}